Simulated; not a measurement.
{"film": "Ru", "face": "Ru(0001)", "precursor": "Ru3(CO)12", "co_reactants": ["HI", "H2"], "about": "A calculated cycle of thermal atomic layer deposition (ALD), in growth on one face of the film itself, so it says nothing of nucleation on another material. Its values are calculated, and use a measurement only where they say so. The precursor and the process may never have been tried, and volatility wasn't calculated. * marks an adsorbed species, (g) a gas and (s) a solid. Formulas show which atoms are joined, and no multiple bonds.", "caveat": "In rev-vdW-DF2's tests of this slab with Cl, CO and an adatom, a finer k-mesh than the energies' moved an energy of adsorption by up to 0.01 eV (0.5%), a wider cell (where the site was the same) by 0.01 eV (0.6%), and more held layers by 0.07 eV (3.3%), where the percentages are of those energies' mean size.", "series": ["Thermal ALD on Ru(0001) with HI and then H2, in which the metal's precursor changes", "Thermal ALD on Ru(0001) from Ru3(CO)12, in which the co-reactant changes", "Thermal ALD from Ru3(CO)12 and HI and then H2, in which the film or its face changes"], "conditions": "Ru3(CO)12 at 10 Pa for 2 s, then HI at 100 Pa for 10 s, then H2 at 100 Pa for 10 s, each followed by 5 s in vacuum. Single Ru(CO)4 units are in equilibrium with larger molecules, which are taken to land as such units with no barrier.", "method": {"slab": "The slab was cut from the crystal at rev-vdW-DF2's lattice (a = 2.711, c = 4.276 Å), and is 6.4 Å thick, with its lowest 50% of atoms held.", "dft": "Plane-wave PAW DFT in our DFT code. Each adsorbed fragment and each step was calculated alone on a slab about 11 to 14 Å wide. Learned potentials proposed poses and paths, and rev-vdW-DF2 gave the structures and the adsorbates' harmonic vibrations. r²SCAN+rVV10, optB88-vdW and RPBE are single points on those. optB88-vdW is close kin to rev-vdW-DF2, so their agreement shows little. RPBE has no dispersion, and can leave a molecule unbound on those structures, which acts as a false barrier to its landing, so its kinetics means little for bulky precursors.", "network": "The steps were listed by rule: the loss of each ligand, the scissions of small fragments, chosen transfers of H and of ligands, and the ways to volatile products. A step outside that list may be faster. A metal complex or silane that any of our cycles doses is taken only in the pose in which it lands, even where a step makes it on the face. Some have a form that is lower by 0.2 to about 2 eV, so such a step can be far too slow. No step here joins C* to C2*, which can matter. ", "rates": "Harmonic transition-state theory, on the adsorbates' own modes less a saddle's lowest, with those under 50 cm⁻¹ raised to that, and ideal gases with their full entropy. There's no tunnelling, and equivalent paths count once. Diffusion and a molecule's landing in its adsorbed state are assumed to have no barrier. An atom joins or leaves a solid, with no barrier, as a bare adatom. On a flat face a lone one usually lies well above the solid, so the last ligand may leave more easily at a real step or island. A metal atom can also do so with one of the face's O, as at a kink, and in a further run with one halogen. Either can give etching, which may or may not be real. Where DFT's layers of a compound film's own elements, or of Al or Zn, gather into islands, atoms also pass straight between those and the solids, which can speed etching as well as growth, though a step's values are a lone adatom's. Other atoms first have to leave theirs.", "simulation": "Our own mean-field rate equations, with 15 sites a nm² and nothing fitted to measurements, ran from the clean face for up to 100 cycles. Residues can go on building up for thousands, so even a growth that isn't marked as still changing may later fall, or stop. By-products never return, one with a metal, Si or B but no C or H leaves no faster than its vapour pressure in that functional allows (where it isn't also a reactant, and the calculated solids and 100 Pa of O2 can make it up; RPBE's is often many powers of ten above the others', and can give false etching), and the face keeps its structure. In a cycle, residues stay on top and block the face, and a solid that their chemical potentials favour is only noted. The precursor was also run by itself, on the steps that all its cycles on this face share, and once more with its metal's carbides, nitrides, oxides and phosphides free to grow and one atomic layer of the film within reach. Any carbon of its own can also become graphite, with no barrier, in a third such run, and in no other. In those three its own O, and its N except on a nitride, are crowded as its other fragments are. No other solid has a surface of its own, so the model can miss the growth of an oxide that ends a real window. The cycles ended sooner only where they repeated exactly, or were very slow to integrate. Any others are marked as still changing if their deposit varied by over 5% plus 0.005 atoms a nm² in the last 30, unless they swing. A swing's mean can depend on the time steps. Bare foreign adatoms that are under 1e-20 a site name no solid, unless the face also holds islands of them, or bare carbon chains.", "crowding": "A fragment's binding weakens as in DFT's layers of it, or of one with the same two or more atoms other than H, and steeply beyond the densest, which a small cell can make too sharp for a large ligand. Any other, and NH3, is raised by the layer's spreading pressure times its van der Waals footprint, and if it's volatile by at most its binding. Any attraction in DFT's layers is left out, unless single atoms gather into islands. A gas with a calculated vapour pressure counts as volatile above 1e-4 Pa, a sharp switch that can itself start or stop the growth. Only this cycle's own layers lend their curves, so another cycle on this face may crowd the same fragment differently. A molecule that may lie on top of the layer takes almost no room, so one that evaporates slowly can pile up past a layer. A metal complex's saddle is raised as its reactants are, and any other by the mean of its two sides. There are no hydrogen bonds between unlike species, so NH3 and H2O are hindered too much. In 5678 of our rev-vdW-DF2 calculations of a fragment or a saddle in a layer of another, made after this rule was chosen, the mean rise was 0.52 eV, and 0.80 eV by this rule, whose mean error was 0.50 eV (77% of the rises' mean size). 40% of those layers were of O, CO, Cl or F, and 75% on pure metals. A full layer can jam, since a step's products need their whole size in it, which can give a false lack of growth. Growth can be very sensitive to those sizes: making one residue 7% smaller cut one cycle's a hundredfold, and giving fragments that differ only in H their own sizes, in place of one, moved some onsets by over 200 K, in several functionals alike. The model also assumes that H crowds only H, that bare metal atoms crowd only each other, that a co-reactant's own O, N, halogen, Si, B, Al or Zn species crowd only each other (but for O beside a halide or oxide precursor), and that all the rest crowd each other. In DFT's layers those groups do crowd each other. The assumption stands in for a real layer's defects and for reactions on top of it, so the groups' amounts can add up to more than a real face holds. One further run has a single group."}, "checks_against_measurements": ["This model missed our pass mark against published processes (70% of each outcome right, and temperatures within 50 K, better than guessing their median and 75% in order). So did an earlier version, whose cases guided its changes. It ran at its own doses, on flat faces, and is fitted to no case, but wasn't built blind to any. Growth counted, self-limited or not, at any temperature that the paper tried, unless one foreign solid stayed favoured. The figures are rev-vdW-DF2's. Its new cases are too few for a pass. Of 6 processes that grew the metal, it grew it in 3, but all of those are just old cases with one more dose. In 6 that grew an oxide or a nitride, it grew no metal, but nothing else either. For 7 precursors, its temperatures of decomposition were a mean 219 K from the published ones (42% of the absolute temperature; +162 K with its sign), or 120 K (23%; +40 K) if their carbon can become graphite, against 85 K for guessing their median. Many of the published ones are only upper bounds, and one is disputed. On the old cases, which are no test of the changes, it grew the metal in 19 of the 24 that did (RPBE in 4, and rev-vdW-DF2 in 2 if every adsorbate crowds every other), and wrongly in 3 of the 11 that didn't. It was off by 78 K (16%; +58 K) in 18 lowest reported temperatures of growth, against 47 K for guessing, and by 267 K (50%; +255 K) in 8 of decomposition, or 126 K (24%; +37 K) with graphite, against 86 K. Temperatures outside 50 to 650 °C count as those ends, and without graphite 9 of the 15 precursors didn't decompose below 650 °C. Most of the processes that grew the metal burn the ligands of Ru, Rh or Ir, and none confirms the model's growth from a chloride, or of a silicide or an aluminide.", "Against the tabulated enthalpies of 26 whole reactions of 12 precursors (halides, carbonyls and RuO₄), for each molecule of precursor, the mean absolute error was 1.57 eV (47% of the mean size) in rev-vdW-DF2, 1.59 (47%) in r²SCAN+rVV10, 1.94 (57%) in optB88-vdW and 1.76 (52%) in RPBE. Every one was too far uphill in every method, so the methods' spread doesn't show this error. VASP repeated three of them in all but RPBE, and was a further 0.05 to 0.36 eV uphill (2% to 13% of the error). In rev-vdW-DF2, 93 differences between them of over 0.3 eV (5.1 on average) were 15% off, and 95% had the right sign. So rev-vdW-DF2 missed our pass mark (0.5 eV and 15%). For 3 that burn two precursors' ligands, the mean absolute error was 5.53 eV (8.9% of the mean size) in rev-vdW-DF2, 4.46 (7.1%) in r²SCAN+rVV10, 5.67 (9.1%) in optB88-vdW and 4.88 (7.8%) in RPBE. So rev-vdW-DF2 missed our pass mark (the same).", "Against 15 barriers of small molecules on Ru, Rh, Ir and NiAl, derived from measurements (three are those of functionals that match molecular beams, one of them RPBE), the mean absolute error was 0.41 eV (46% of the mean size) in rev-vdW-DF2, 0.50 (55%) in r²SCAN+rVV10, 0.35 (39%) in optB88-vdW and 0.16 (18%) in RPBE. On average rev-vdW-DF2 put the 7 from the gas 0.56 eV (77%) too low, the 5 splittings on the surface 0.29 eV (31%) too low and the 3 recombinations 0.28 eV (22%) too high. In rev-vdW-DF2, 29 differences between them of over 0.2 eV (0.87 on average) were 58% off, and 86% had the right sign. So rev-vdW-DF2 missed our pass mark (0.2 eV and 25%, with differences under 50% off and 85% right in sign). RPBE met it. Trends between faces are barely tested. No measured case had a halogen, a precursor or a large ligand, or was on Mo or a silicide.", "Against 9 binding energies of H, O and small molecules on Ru, Rh and Ir, derived from measurements, the mean absolute error was 0.33 eV (29% of the mean size) in rev-vdW-DF2, 0.49 (43%) in r²SCAN+rVV10, 0.33 (29%) in optB88-vdW and 0.29 (25%) in RPBE. In rev-vdW-DF2, all of them were too strong. RPBE's error is mostly that of NH₃ and two alkanes, which it binds too weakly or not at all. In rev-vdW-DF2, 7 differences between them of over 0.2 eV (0.61 on average) were 25% off, and 100% had the right sign. So rev-vdW-DF2 missed our pass mark (0.2 eV and 25%, with differences under 50% off and 85% right in sign). Trends between faces are barely tested. No measured case had a halogen, a precursor or a large ligand, or was on Mo or a compound."], "this_network": {"fragments": 44, "steps": {"with a saddle": 61, "with no saddle on their lowest proposed path": 2, "with an estimated top": 2, "dropped, since a fragment of theirs falls apart by itself": 1}, "layers": 11}, "how_steps_are_given": "Each functional's list is the reaction energy and the barrier (electronic, in eV), and log10 of the rate constant per second at 200, 300 and 400 °C. All are for the bare face, and count from reactants that lie apart, so crowding changes them. A rate is the constant times each reactant's coverage, and a landing's is for one site at its dose's pressure. The bonds and the prefactor are rev-vdW-DF2's, and the prefactor goes with the electronic barrier at 300 °C. The lists of fastest steps rank only scissions, chosen transfers and desorption, and not additions or most other reverse steps, which may be faster.", "cycle": {"simulation": "rev-vdW-DF2's at 75 °C", "outcome": "unlimited growth", "its last cycle's balance for each Ru atom, to two figures, without traces but with side reactions, which an endless supply of gas can make huge": "0.33 Ru3(CO)12(g) → Ru(s) + 4 CO(g)", "route": "One closed route along that cycle's net flows, for one unit of Ru. Others run beside it, so its net reaction needn't be the balance. On balance this route takes up no HI and H2.", "net": {"reaction": "1/3 Ru3(CO)12(g) → Ru(s) + 4 CO(g)", "electronic energy, and free energy at 200, 300 and 400 °C with each gas at 1 bar, in eV": {"rev-vdW-DF2": [3.2, 0.4, -0.13, -0.66], "r²SCAN+rVV10": [3.44, 0.64, 0.11, -0.41], "optB88-vdW": [3.18, 0.38, -0.15, -0.68], "RPBE": [2.75, -0.05, -0.58, -1.11]}, "agreement": "The functionals disagree on the sign at 300 °C, where they differ by up to 0.69 eV, or 285% of its mean size.", "by_other_methods": {"about": "Enthalpy at 298 K, partly from measurement. The gases and the solid's free atoms are in each method, in Gaussians, with rev-vdW-DF2's vibrations. The atoms condense by their elements' measured enthalpies of sublimation (CRC Handbook, 2000), and a compound forms from its elements in rev-vdW-DF2. It has no spin–orbit coupling, whose lowering of a heavy atom would put deposition further downhill. No rate or simulation uses it. Against the tabulated enthalpies of 12 reductions of gaseous halides and oxides by H₂, the mean absolute error was 0.46 eV (20% of the mean size) in ωB97M-V, 0.55 (23%) in ωB97M(2) and 0.35 (15%) in CCSD(T). So ωB97M-V missed our pass mark (0.5 eV and 15%). On the 26 reactions by which the slabs' methods were checked, the mean absolute error was 0.72 eV (21% of the mean size) in ωB97M-V, 0.85 (25%) in ωB97M(2) and 0.32 (9.4%) in CCSD(T). On the 3 that burn ligands, the mean absolute error was 1.68 eV (2.7% of the mean size) in ωB97M-V, 1.68 (2.7%) in ωB97M(2) and 0.32 (2.1%) in CCSD(T) (on the 1 that gave a value). No scored case had Rh or Ir.", "enthalpy_at_25_°C_eV": {"ωB97M-V": 1.38, "ωB97M(2)": 2.49}}}, "doses": [{"dose": "Ru3(CO)12", "sum": "1/3 Ru3(CO)12(g) + 4 CO* → Ru(CO)4* + 4 CO(g)", "steps": [{"step": "Ru3(CO)12(g) → 3 Ru(CO)4*", "times": "1/3", "rev-vdW-DF2": [-8.9, 0.0, 3.5, 3.4, 1.7], "r²SCAN+rVV10": [-10.4, 0.0, 3.5, 3.5, 3.3], "optB88-vdW": [-8.04, 0.0, 3.5, 3.4, 1.8], "RPBE": [-4.17, 0.0, -3.2, -6.9, -9.4]}, {"step": "CO* → CO(g)", "times": "4", "rev-vdW-DF2": [2.03, 2.03, -5.3, -1.7, 0.8], "r²SCAN+rVV10": [2.22, 2.22, -7.3, -3.4, -0.6], "optB88-vdW": [1.99, 1.99, -4.8, -1.3, 1.1], "RPBE": [1.65, 1.65, -1.2, 1.7, 3.7], "log10_prefactor": 16.2}]}, {"dose": "HI", "sum": "Ru(CO)4* → Ru(s) + 4 CO*", "steps": [{"step": "Ru(CO)4* → Ru(CO)3* + CO*", "rev-vdW-DF2": [-0.49, 0.24, 11.0, 11.5, 11.9], "r²SCAN+rVV10": [-0.46, 0.36, 9.8, 10.5, 11.0], "optB88-vdW": [-0.59, 0.1, 12.5, 12.8, 12.9], "RPBE": [-0.72, 0.0, 13.0, 13.1, 13.1], "bonds_at_the_saddle": "Ru–O 2.75 Å", "log10_prefactor": 13.6}, {"step": "Ru(CO)3* → Ru(CO)2* + CO*", "note": "Its top isn't a converged saddle, but is held where a learned potential's was.", "rev-vdW-DF2": [-0.11, 0.21, 11.0, 11.3, 11.6], "r²SCAN+rVV10": [-0.18, 0.24, 10.7, 11.1, 11.4], "optB88-vdW": [-0.08, 0.23, 10.8, 11.2, 11.5], "RPBE": [-0.05, 0.26, 10.4, 10.9, 11.2], "log10_prefactor": 13.2}, {"step": "Ru(CO)2* → Ru(CO)* + CO*", "rev-vdW-DF2": [0.18, 0.41, 9.1, 9.9, 10.5], "r²SCAN+rVV10": [0.25, 0.51, 8.0, 9.0, 9.7], "optB88-vdW": [0.07, 0.33, 10.0, 10.6, 11.1], "RPBE": [-0.23, 0.13, 12.1, 12.4, 12.6], "bonds_at_the_saddle": "Ru–O 3.27 Å", "log10_prefactor": 13.5}, {"step": "Ru(CO)* → Ru* + CO*", "rev-vdW-DF2": [-0.19, 0.27, 10.0, 10.5, 10.9], "r²SCAN+rVV10": [-0.21, 0.27, 9.9, 10.5, 10.8], "optB88-vdW": [-0.22, 0.26, 10.1, 10.5, 10.9], "RPBE": [-0.22, 0.31, 9.6, 10.2, 10.6], "bonds_at_the_saddle": "Ru–C 2.84 Å", "log10_prefactor": 12.9}, {"step": "Ru* → Ru(s)", "reaction_energy_eV": {"rev-vdW-DF2": -1.34, "r²SCAN+rVV10": -1.37, "optB88-vdW": -1.26, "RPBE": -1.24}}]}]}, "competing_reactions": {"fastest_steps_of_each_reactant_and_ligand": {"Ru(CO)4*": [{"step": "Ru(CO)4* → Ru(CO)3* + CO*", "values": "as above"}, {"step": "Ru(CO)4* → Ru(CO)4(g)", "rev-vdW-DF2": [4.19, 4.19, -25.0, -17.3, -11.9], "r²SCAN+rVV10": [4.85, 4.85, -32.2, -23.2, -16.9], "optB88-vdW": [3.91, 3.91, -22.1, -14.8, -9.8], "RPBE": [2.11, 2.11, -3.0, 1.0, 3.7], "log10_prefactor": 19.5}], "HI*": [{"step": "HI* → H* + I*", "note": "Its top isn't a converged saddle, but is held where a learned potential's was.", "rev-vdW-DF2": [-2.42, 0.0, 12.5, 12.5, 12.5], "r²SCAN+rVV10": [-2.64, 0.0, 12.5, 12.5, 12.5], "optB88-vdW": [-2.32, 0.0, 12.4, 12.4, 12.4], "RPBE": [-2.24, 0.02, 12.3, 12.3, 12.3], "log10_prefactor": 12.5}, {"step": "HI* + O* → OH* + I*", "rev-vdW-DF2": [-1.69, 0.02, 12.2, 12.2, 12.2], "r²SCAN+rVV10": [-1.84, 0.02, 12.1, 12.1, 12.1], "optB88-vdW": [-1.62, 0.02, 12.2, 12.2, 12.2], "RPBE": [-1.57, 0.07, 11.6, 11.7, 11.8], "bonds_at_the_saddle": "I–H 1.71 Å, H–O 1.71 Å", "log10_prefactor": 12.3}, {"step": "HI* → HI(g)", "rev-vdW-DF2": [0.78, 0.78, 6.7, 8.0, 8.9], "r²SCAN+rVV10": [0.9, 0.9, 5.5, 7.0, 8.1], "optB88-vdW": [0.77, 0.77, 6.8, 8.1, 9.0], "RPBE": [0.17, 0.17, 13.0, 13.1, 13.1], "log10_prefactor": 14.9}], "H2*": [{"step": "H2* → 2 H*", "rev-vdW-DF2": [-0.71, 0.04, 13.0, 13.1, 13.1], "r²SCAN+rVV10": [-0.77, 0.02, 13.0, 13.1, 13.1], "optB88-vdW": [-0.67, 0.05, 13.0, 13.1, 13.1], "RPBE": [-0.66, 0.04, 13.0, 13.1, 13.1], "bonds_at_the_saddle": "H–H 1.18 Å", "log10_prefactor": 13.4}, {"step": "H2* → H2(g)", "rev-vdW-DF2": [0.52, 0.52, 9.1, 9.9, 10.5], "r²SCAN+rVV10": [0.69, 0.69, 7.3, 8.5, 9.3], "optB88-vdW": [0.44, 0.44, 9.9, 10.6, 11.1], "RPBE": [0.28, 0.28, 11.6, 12.0, 12.3], "log10_prefactor": 14.5}], "CO*": [{"step": "CO* → CO(g)", "values": "as above"}, {"step": "CO* → C* + O*", "rev-vdW-DF2": [-0.25, 2.03, -8.7, -5.1, -2.5], "r²SCAN+rVV10": [-0.44, 2.07, -9.1, -5.4, -2.8], "optB88-vdW": [-0.18, 2.13, -9.8, -5.9, -3.2], "RPBE": [0.21, 2.42, -12.9, -8.5, -5.4], "bonds_at_the_saddle": "C–O 1.77 Å", "log10_prefactor": 12.8}]}, "the_precursor_alone": {"about": "One dose and purge of the precursor on the clean face at 400 °C, in rev-vdW-DF2's simulation.", "gases_given_off_less_taken_up_per_nm2": {"CO(g)": 560000, "Ru(CO)4(g)": -140000, "Ru3(CO)12(g)": -1600}, "left_on_each_nm2": {}, "one_of_its_routes": "Ru(CO)4(g) → Ru(s) + 4 CO(g)", "steps": [{"step": "Ru(CO)4(g) → Ru(CO)4*", "rev-vdW-DF2": [-4.19, 0.0, 0.7, 2.8, 3.7], "r²SCAN+rVV10": [-4.85, 0.0, -1.1, 1.3, 2.9], "optB88-vdW": [-3.91, 0.0, 0.6, 2.7, 3.7], "RPBE": [-2.11, 0.0, 3.7, 3.7, 3.7]}, {"step": "Ru(CO)4* → Ru(CO)3* + CO*", "values": "as above"}, {"step": "Ru(CO)3* → Ru(CO)2* + CO*", "values": "as above"}, {"step": "Ru(CO)2* → Ru(CO)* + CO*", "values": "as above"}, {"step": "Ru(CO)* → Ru* + CO*", "values": "as above"}, {"step": "CO* → CO(g)", "times": "4", "values": "as above"}, {"step": "Ru* → Ru(s)", "values": "as above"}]}, "by_thermodynamics": {"about": "Each reactant's most favourable overall reaction by itself or with the film, whatever its rate, among the calculated solids and this network's gases, by rev-vdW-DF2's free energy at 300 °C.", "Ru3(CO)12": {"reaction": "Ru3(CO)12(g) → 3 Ru(s) + 6 C(s) + 6 CO2(g)", "electronic energy, and free energy at 200, 300 and 400 °C with each gas at 1 bar, in eV": {"rev-vdW-DF2": [-5.62, -7.98, -8.47, -8.93], "r²SCAN+rVV10": [-5.62, -7.99, -8.47, -8.94], "optB88-vdW": [-5.04, -7.4, -7.89, -8.35], "RPBE": [-4.58, -6.95, -7.43, -7.9]}, "agreement": "The functionals agree on the sign at 300 °C, where they differ by up to 1.04 eV, or 13% of its mean size."}, "HI": "none", "H2": "none"}, "decomposition_in_the_gas": {"method": "Single points in Gaussian bases in our DFT code, on PBE0-D3(BJ) structures, for the single steps that a search with the learned potential OrbMol-v2 found likeliest. Saddles have transition-state theory's rates, and bonds that break without one a ceiling, from rejoining at every collision. The rates are for 10 Pa of the vapour in 100 Pa of N2, and are forward ones alone, so less is lost where the products rejoin. Surfaces, chains and routes of several steps aren't counted, and can be far faster. Against 5 measured rates of silanes' and aluminium alkyls' eliminations at high pressure, the rates were off by a mean factor of 18.1 in ωB97M-V, 19.8 in PBE0-D3(BJ) and 86.0 in r²SCAN-D4. As free-energy barriers, in ωB97M-V, 8 differences between them of over 0.2 eV (0.68 on average) were 29% off, and 100% had the right sign. So ωB97M-V missed our pass mark (tenfold, with differences under 50% off and 85% right in sign). No transition metal's rate was checked, nor the slowing at low pressure. These rates aren't in the simulation.", "Ru3(CO)12": {"fastest_at_400_°C": "Ru(CO)4 → Ru(CO)3 + CO", "log10 of a ceiling on the calculated channels' forward rate per second at 200, 300 and 400 °C": {"ωB97M-V": [-1.8, 1.8, 3.9], "PBE0-D3(BJ)": [0.5, 3.7, 4.4], "r²SCAN-D4": [1.1, 4.1, 5.3], "ωB97M(2)": [-1.0, 2.4, 4.8]}, "notes_on_the_results": {"doubts": ["The splitting of Ru3(CO)12 isn't counted as decomposition. In ωB97M-V, under 0.1% of the formula units in 10 Pa are single Ru(CO)4 at 100 °C, and 94.7% at 400 °C. The total lacks their reactions with each other, and the oligomers' own channels, but for a neutral ligand's loss."]}}, "HI": {"fastest_at_400_°C": "HI → H + I", "log10 of a ceiling on the calculated channels' forward rate per second at 200, 300 and 400 °C": {"ωB97M-V": [-24.1, -18.8, -15.0], "PBE0-D3(BJ)": [-24.3, -18.9, -15.1], "r²SCAN-D4": [-24.6, -19.2, -15.3], "ωB97M(2)": [-24.9, -19.4, -15.6], "CCSD(T)": [-25.1, -19.6, -15.7]}}, "H2": {"fastest_at_400_°C": "H2 → 2 H", "log10 of a ceiling on the calculated channels' forward rate per second at 200, 300 and 400 °C": {"ωB97M-V": [-39.8, -31.6, -25.8], "PBE0-D3(BJ)": [-38.0, -30.1, -24.5], "r²SCAN-D4": [-39.4, -31.3, -25.6], "ωB97M(2)": [-39.8, -31.6, -25.8], "CCSD(T)": [-40.2, -31.9, -26.1]}}}}, "simulated_growth": {"about": "Simulated every 25 °C. Growth is the metal's atoms a nm² in the last cycle, and counts from 0.15. It's unlimited, as in chemical vapour deposition, if it's over 30 or if a dose of the precursor by itself still deposits over a quarter as much after 200 to 1,900 s of it, on the shared steps, which lack any traps or routes that this cycle's add. That deposit may then still be changing, by tenfold or more. What one reactant deposits otherwise is named at about that share, and etching is a net loss of the metal. Such rates assume an endless supply of gas. Self-limited growth needn't be saturated, since the cycle may clear the residues that stop a reactant by itself. A window is where growth is self-limited, the metal's share of the deposit is within 9 at.% of the film's, the precursor doesn't go on depositing with its residues, and no foreign solid is named. One is named only if it's favoured at the end of every dose (in unlimited growth, of the precursor's), among the elements and the incomplete set of compounds, nearly all binary, that were calculated. The face also has to hold over one atom a nm² of each of its foreign elements, even if only in whole ligands, so a solid may be favoured within a window too. Of several, the one that gains most for each of its atoms is named, though another may be more stable. All four functionals put every checked deposition from a halide, a carbonyl or RuO4 too far uphill, by about half of its enthalpy's mean size, so a lack of growth, or etching, may be false even where they agree.", "doubt": "The precursor's carbon has no sink in the model's main runs, so any that stays shuts the face, and limits the growth by assumption. A lack of deposition by the precursor alone, or a window's upper end, is therefore no sign that it's stable. In the other limit, if its carbon can also become graphite with no barrier, which may be too easy, the precursor alone first goes on depositing at 100 °C in rev-vdW-DF2. Only bare C atoms and chains become graphite, so any other fragments can jam the face, and delay that by over 100 K.", "rev-vdW-DF2": {"outcomes": {"50 °C": "no growth of Ru", "75 to 175 °C": "unlimited growth", "200 to 650 °C": "unlimited growth, with solid C favoured"}, "°C": [100, 150, 200, 250, 300, 350, 400], "Ru in a cycle": [1.7, 39, 1200, 18000, 160000, 190000, 140000], "Ru from the precursor alone, with no sink for its carbon": [1.7, 39, 1200, 18000, 160000, 190000, 140000], "Ru from the precursor alone, if its residues can form solids, and its carbon graphite, with no barrier": [1.7, 39, 1200, 18000, 160000, 190000, 140000], "C left in broken ligands by its first dose": [0, 0, 0, 0, 0, 0, 0], "at_50_°C_where_the_cycles_give_no_growth": {"left_on_each_nm2": {"H*": 9.5, "I*": 6.9, "CO*": 5.8, "Ru(CO)4*": 1.6}, "most_limiting_step": "CO* → CO(g), in the dose and purge of Ru3(CO)12. Its barrier on the bare face is 2.03 eV. Made ten times faster both ways, it raises the growth a few cycles later from 0.02 to 0.12, the most of 4 tried that pile up no residue. Over the last 20 of 200 more cycles the mean growth is 0.12 with that haste, and 0.02 without."}}, "r²SCAN+rVV10": {"outcomes": {"50 to 75 °C": "no growth of Ru", "100 °C": "self-limited growth", "125 °C": "unlimited growth", "150 to 650 °C": "unlimited growth, with solid C favoured"}, "°C": [100, 150, 200, 250, 300, 350, 400], "Ru in a cycle": [0.24, 4.5, 86, 1800, 22000, 170000, 220000], "Ru from the precursor alone, with no sink for its carbon": [0.059, 4.5, 86, 1800, 22000, 170000, 220000], "Ru from the precursor alone, if its residues can form solids, and its carbon graphite, with no barrier": [0.059, 4.5, 86, 1800, 22000, 170000, 220000], "C left in broken ligands by its first dose": [0, 0, 0, 0, 0, 0, 0.009], "at_75_°C_where_the_cycles_give_no_growth": {"left_on_each_nm2": {"H*": 13, "I*": 6.9, "Ru(CO)4*": 3.1, "CO*": 0.57}, "most_limiting_step": "CO* → CO(g), in the dose and purge of Ru3(CO)12. Its barrier on the bare face is 2.22 eV. Made ten times faster both ways, it raises the growth a few cycles later from 0.011 to 0.065, the most of 4 tried that pile up no residue. Over the last 20 of 200 more cycles the mean growth is 0.065 with that haste, and 0.011 without."}}, "optB88-vdW": {"outcomes": {"50 °C": "no growth of Ru", "75 to 200 °C": "unlimited growth", "225 to 650 °C": "unlimited growth, with solid C favoured"}, "°C": [100, 150, 200, 250, 300, 350, 400], "Ru in a cycle": [2.2, 130, 3200, 42000, 250000, 200000, 140000], "Ru from the precursor alone, with no sink for its carbon": [2.2, 130, 3200, 42000, 250000, 200000, 140000], "Ru from the precursor alone, if its residues can form solids, and its carbon graphite, with no barrier": [2.2, 130, 3200, 42000, 250000, 200000, 140000], "C left in broken ligands by its first dose": [0, 0, 0, 0, 0, 0, 0], "at_50_°C_where_the_cycles_give_no_growth": {"left_on_each_nm2": {"CO*": 12, "I*": 6.9, "H*": 3.9}, "most_limiting_step": "CO* → CO(g), in the dose and purge of Ru3(CO)12. Its barrier on the bare face is 1.99 eV. Made ten times faster both ways, it raises the growth a few cycles later from 0.038 to 0.22, the most of 3 tried that pile up no residue. Over the last 20 of 200 more cycles the mean growth is 0.22 with that haste, and 0.038 without."}}, "RPBE": {"outcomes": {"50 to 650 °C": "unlimited growth"}, "°C": [100, 150, 200, 250, 300, 350, 400], "Ru in a cycle": [1200, 21000, 140000, 160000, 150000, 140000, 140000], "Ru from the precursor alone, with no sink for its carbon": [1200, 21000, 140000, 160000, 150000, 140000, 140000], "Ru from the precursor alone, if its residues can form solids, and its carbon graphite, with no barrier": [1200, 21000, 140000, 160000, 150000, 140000, 140000], "C left in broken ligands by its first dose": [0, 0, 0, 0, 0, 0, 0]}, "rev-vdW-DF2, if every adsorbate crowds every other": {"50 °C": "no growth of Ru", "75 °C": "unlimited growth", "100 °C": "no growth of Ru", "125 to 650 °C": "unlimited growth"}, "rev-vdW-DF2, if a metal atom can join or leave the film with one halogen, as at a kink": {"50 °C": "no growth of Ru", "75 to 175 °C": "unlimited growth", "200 to 650 °C": "unlimited growth, with solid C favoured"}}, "one_simulated_cycle": {"about": "Cycle 23 of rev-vdW-DF2's simulation at 75 °C, on each nm². Only the largest amounts are given.", "doses": [{"dose": "Ru3(CO)12", "gases_given_off_less_taken_up": {"CO(g)": 1.4, "H2(g)": 0.68, "Ru3(CO)12(g)": -0.12}, "left_after_its_purge": {"CO*": 11, "I*": 6.9, "H*": 4.0, "Ru(CO)4*": 0.3}}, {"dose": "HI", "gases_given_off_less_taken_up": {"H2(g)": 0.052, "CO(g)": 0.047}, "left_after_its_purge": {"CO*": 12, "I*": 6.9, "H*": 3.9}}, {"dose": "H2", "gases_given_off_less_taken_up": {"H2(g)": -0.73}, "left_after_its_purge": {"CO*": 12, "I*": 6.9, "H*": 5.3}}]}, "simulated_window_up_to_400_°C": {"rev-vdW-DF2": "none", "r²SCAN+rVV10": "100 °C", "optB88-vdW": "none", "RPBE": "none", "agreement": "The functionals disagree on whether there is one.", "rev-vdW-DF2, if every adsorbate crowds every other": "none", "rev-vdW-DF2, if a metal atom can join or leave the film with one halogen, as at a kink": "none", "what the precursor's own deposition leaves of each window if its carbon can also become graphite with no barrier": {"r²SCAN+rVV10": "100 °C"}}}